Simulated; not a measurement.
{"formula": "BaAl2Si2", "space_group": "I4/mmm", "property": "surface energy and work function", "of": {"face": "(1 0 1)", "termination": "half a plane of Ba, with Al at 0.99 Å beneath it as cut"}, "method": {"name": "r²SCAN on a slab", "program": "dft", "known_error": "In our r²SCAN tests, work functions were 0.2 eV too low on average and up to 0.7 (37 faces of 16 crystals), and five elements' mean surface energies within 21% of measurement; compounds' are untested."}, "notes": ["The surface stress is rough: in our test on one face of a metal, it went from 0.8 to 1.9 N/m with the mesh and the thickness.", "The cut leaves half of one plane on each side, and a face that ends in a whole plane can have very different values.", "The cut breaks 13.8 Ba–Si (3.48 Å), 6.9 Al–Al (2.93 Å), 6.9 Al–Si (2.54 Å) and 6.9 Ba–Ba (4.15 Å) bonds per nm², for the two new faces together.", "The slab is bare and stoichiometric. A learned potential (PET-OMat) chose its cut and starting positions, from which r²SCAN relaxed it. A reconstruction may have been missed, and no other thickness was tried.", "The remaining notes are on the crystal's structure and ground state.", "A real form can lie above another if it is made at high pressure or temperature. DFT can also misrank two forms, as r²SCAN puts rutile above anatase, and hcp Co above bcc."], "values": {"surface_energy_J_per_m2": 0.82, "work_function_eV": 2.52, "tensile_surface_stress_averaged_over_directions_N_per_m": 0.0, "outer_atoms_move_out_from_slab_middle_A": {"Ba": -0.34}}, "structure": {"cell": {"a": 4.15, "c": 13.359}, "sites": [["Ba", "2a", 0, 0, 0], ["Al", "4d", 0, 0.5, 0.25], ["Si", "4e", 0, 0, 0.3596]], "relaxed_in": "r²SCAN", "starting_structure": "a calculated one from the Materials Project", "slab": {"atoms": 40, "thickness_A": 15.9, "surface_cell": {"a": 7.3, "b": 8.3, "gamma": 73.5}}}, "ground_state": {"method": "r²SCAN", "program": "dft", "energy_above_hull_meV_per_atom": 12, "magnetic_order": "none"}, "notes_on_the_results": {"notes": ["Another cut of this face gives 0.8 J/m².", "The remaining notes are on the crystal's structure and ground state.", "The crystal lies 12 meV per atom above another structure of this formula, a measured one (COD 4308097) in space group Pnma."]}, "run_times": {"this_property": ["The learned potential PET-OMat, first guess at the structure, which DFT may not use (5 atoms): 9 s on 4 vCPUs (AMD EPYC).", "The learned potential PET-OMat, screening and relaxations of candidate slabs, 3 runs (at most 112 atoms): from 39 s (1 face) to 4.5 min (12 faces) on 16 vCPUs (AMD EPYC), summing to 6.0 min.", "r²SCAN relaxation in a fixed cell, 4 runs (cell with vacuum): from 13 s (20 atoms, 49 k-points, 4 steps) to 38 s (40 atoms, 25 k-points, 5 steps) on 16 vCPUs (AMD EPYC), summing to 1.7 min.", "r²SCAN single point, 6 runs: from 10 s (20 atoms, 100 k-points, cell with vacuum) to 50 s (40 atoms, 56 k-points, cell with vacuum) on 16 vCPUs (AMD EPYC), summing to 2.4 min.", "r²SCAN single point, 2 runs (5 atoms): 65 s (1,848 k-points) and 69 s (1,904 k-points) on 4 vCPUs (AMD EPYC).", "Together these used 2.8 vCPU-hours.", "These runs were for 4 cuts of its faces together."]}}